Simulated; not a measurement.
{"formula": "K2LiGeBr5", "space_group": "Cmc2_1", "property": "refractive index and optical absorption", "method": {"name": "r²SCAN+rVV10 by independent particles, moved to HSE06's gap, without excitons, local fields, phonons or spin–orbit coupling", "program": "dft", "known_error": "In our tests on 54 crystals with direct gaps over 1.2 eV, it missed the refractive index measured below the gap by 3% on average, while Abbe numbers were about a quarter too high, and absorption near the edge was often only half the measured."}, "notes": ["The onsets share the error of HSE06's gap. In our tests on 31 oxides and halides of Zn, Cd, Ga, In, Ge, Sn or Sb, HSE06's gap was nearly always narrower than the measured one, by 0.55 eV on average.", "Coordinates of k are in the reciprocal axes of the conventional cell.", "The remaining notes are on the crystal's structure and ground state.", "The gap of a halide in r²SCAN+rVV10 is typically 25 to 35% too narrow, by our tests."], "caution": "The crystal's structure or ground state is in some doubt; see the notes after the results.", "values": {"refractive_index_at_long_wavelengths": 1.94, "electronic_permittivity": 3.77, "refractive_index_at_589_nm": 2.02, "refractive_index_at_589_nm_by_polarisation": {"along a": 2.05, "along b": 2.02, "along c": 1.98}, "birefringence_at_long_wavelengths": 0.055, "birefringence_at_589_nm": 0.065, "abbe_number": 17, "onset_of_direct_absorption_at_1_per_μm_eV": 3.51, "onset_above_band_gap_eV": 0.3, "onset_of_direct_absorption_at_10_per_μm_eV": 4.27, "direct_absorption_at_589_nm_per_μm": 0, "efficiency_of_an_ideal_solar_cell_0.5_μm_thick_by_direct_absorption_percent": 1.1}, "structure": {"cell": {"a": 4.243, "b": 18.695, "c": 13.327}, "sites": [["K", "4a", 0, 0.1027, 0], ["K", "4a", 0, 0.1266, 0.3749], ["Li", "4a", 0, 0.4408, 0.2334], ["Ge", "4a", 0, 0.2126, 0.6607], ["Br", "4a", 0, 0.0553, 0.6349], ["Br", "4a", 0, 0.2794, 0.0188], ["Br", "4a", 0, 0.3056, 0.3037], ["Br", "4a", 0, 0.3533, 0.6815], ["Br", "4a", 0, 0.5004, 0.3954]], "relaxed_in": "r²SCAN+rVV10", "starting_structure": "a calculated one from the Alexandria database"}, "ground_state": {"method": "r²SCAN+rVV10", "program": "dft", "energy_above_hull_meV_per_atom": 20, "magnetic_order": "none"}, "notes_on_the_results": {"notes": ["Every transition is moved up by 0.56 eV, which makes the least direct gap 3.44 eV, as in HSE06. The band gap in HSE06 is 3.21 eV, and without phonons nothing is absorbed between the two.", "The transition across r²SCAN+rVV10's least direct gap, at the zone-boundary point k = (0, 1, 0), is weak: its Kane energy 2|p|²/m is 0.65 eV, as a mean over polarisations (0.00 along a, 0.00 along b and 2.0 along c). The first transition at that point whose mean Kane energy is 1 eV or more lies 1.13 eV higher.", "Some polarisation reaches 1 per μm at 3.45 eV, and at 4.19 eV all of them do, a spread of 0.74 eV. By axis, it is first reached at 3.84 eV along a, 4.19 eV along b and 3.45 eV along c.", "Up to 10 eV, the mean ε₂, smoothed by 0.1 eV, has peaks of 6.2 at 5.0 eV, 5.3 at 6.2 eV and 4.4 at 9.4 eV.", "The remaining notes are on the crystal's structure and ground state.", "The crystal's relaxation moved far from the starting structure."]}, "run_times": {"this_property": ["HSE06 single point with band energies (18 atoms, 20 k-points, bands at 4 k-points): 29 s on 32 vCPUs (Intel Xeon).", "r²SCAN+rVV10 single point with independent-particle optics (18 atoms, 40 k-points, 20-point k-mesh for the optics, 163 bands, k·p interpolation between the k-points): 1.9 min on 4 vCPUs (Intel Xeon).", "r²SCAN+rVV10 single point with independent-particle optics (18 atoms, 40 k-points, 1 k-point for the optics, 40 empty bands): 69 s on 4 vCPUs (Intel Xeon).", "Together these used 28 vCPU-minutes."]}}